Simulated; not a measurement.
{"formula": "Mg5ZnGa6", "space_group": "Immm", "property": "electric field gradients and quadrupole couplings", "method": {"name": "r²SCAN", "program": "dft", "known_error": "In our tests on 74 crystals, 83 quadrupole couplings of various elements lay typically 10% from the measured ones, and within 25% four times in five, though small ones can be far off."}, "notes": ["The gradients are for atoms at rest. Vzz is the tensor's principal value of largest size. A coupling is the size of eQVzz/h, for the isotope's tabulated quadrupole moment Q (Stone, IAEA, INDC(NDS)-0833, 2021). A site's number counts its element's sites in the structure's order."], "caution": "Some of these results are doubtful; see the notes after them.", "values": {"sites": {"Mg1": {"Vzz_1e21_V_per_m2": 0.1, "asymmetry": 0.36, "isotope": "25Mg", "quadrupole_coupling_size_MHz": 0.482, "highest_NQR_line_MHz": 0.141}, "Mg2": {"Vzz_1e21_V_per_m2": -0.04, "asymmetry": 0.54, "isotope": "25Mg", "quadrupole_coupling_size_MHz": 0.204, "highest_NQR_line_MHz": 0.058}, "Mg3": {"Vzz_1e21_V_per_m2": -0.12, "asymmetry": 0.55, "isotope": "25Mg", "quadrupole_coupling_size_MHz": 0.567, "highest_NQR_line_MHz": 0.161}, "Zn": {"Vzz_1e21_V_per_m2": -0.83, "asymmetry": 0.33, "isotope": "67Zn", "quadrupole_coupling_size_MHz": 2.46, "highest_NQR_line_MHz": 0.723}, "Ga1": {"Vzz_1e21_V_per_m2": -2.63, "asymmetry": 0.92, "Vzz_axis": "along b", "isotope": "69Ga", "quadrupole_coupling_size_MHz": 10.9, "highest_NQR_line_MHz": 6.15}, "Ga2": {"Vzz_1e21_V_per_m2": -3.67, "asymmetry": 0.49, "Vzz_axis": "at 27° to its shortest bond (to Mg)", "isotope": "69Ga", "quadrupole_coupling_size_MHz": 15.2, "highest_NQR_line_MHz": 7.9}}}, "structure": {"cell": {"a": 4.196, "b": 8.131, "c": 12.641}, "sites": [["Mg", "2a", 0, 0, 0], ["Mg", "4i", 0, 0, 0.3439], ["Mg", "4j", 0.5, 0, 0.1696], ["Zn", "2d", 0.5, 0, 0.5], ["Ga", "4h", 0, 0.2522, 0.5], ["Ga", "8l", 0, 0.2498, 0.1659]], "relaxed_in": "r²SCAN", "starting_structure": "a calculated one from the Alexandria database"}, "ground_state": {"method": "r²SCAN", "program": "dft", "energy_above_hull_meV_per_atom": 70, "magnetic_order": "none"}, "notes_on_the_results": {"notes": ["At Ga1, a coarser mesh of k-points changes the gradient by 7%.", "At Ga2, a coarser mesh of k-points changes the gradient by 6%.", "By Löwdin's projections, Ga1's p orbital along the axis of Vzz holds 1.12 electrons, and the two across it 0.83 each on average; Ga2's p orbital along the axis of Vzz holds 1.10 electrons, and the two across it 0.83 each on average. These counts move charge from anions to cations, so they compare only between sites with like neighbours, and to about 0.03 electron. In our tests such counts followed large changes of a gradient, but not always those of about 10%.", "At Mg1, Mg2, Mg3 and Zn, a coarser mesh of k-points may change the gradient by up to a quarter, or by 0.04 × 10²¹ V/m² where it is small.", "Where the asymmetry is near 1, Vzz's sign and axis say little."]}, "run_times": {"this_property": ["r²SCAN single point with electric field gradients (12 atoms, 864 k-points): 26 s on 16 vCPUs (Intel Xeon).", "r²SCAN single point with electric field gradients (12 atoms, 384 k-points): 16 s on 4 vCPUs (AMD EPYC).", "r²SCAN single point (12 atoms, 384 k-points): 22 s on 4 vCPUs (AMD EPYC).", "Together these used 9.5 vCPU-minutes."]}}